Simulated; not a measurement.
{"material": "amorphous Si₅₄P₂₉Ba₁₇ oxide", "family": "silicate glasses and oxynitrides", "design": {"base": "Si", "second": "P", "second_percent": 29, "third": "Ba", "third_percent": 17, "fourth": null, "fourth_percent": 0, "nitrogen": 0}, "nominal_atomic_percent": {"Ba": 5.71, "O": 66.39, "P": 9.75, "Si": 18.15}, "method": "One cell of this glass, which learned potentials quenched from the melt and DFT then relaxed. One cell's values scatter about the glass's. Springs kept the hot anions from pairing. So fast a quench leaves more disorder than a real glass has, and the composition may really crystallise or unmix. VASP then calculated the cells in r²SCAN+rVV10 at one k-point, without spin. A cell counts as relaxed if no force is over 0.15 eV/Å. A learned potential proposes how the ions follow a strain or a field, and directions in which it slides are pinned. That can leave one cell's modulus a fifth too high. The moduli are Voigt's averages, an upper bound. Neighbours are counted within 1.32 times the cation's usual distance to its three nearest anions, and their means are over the cations. The mean bond length averages each kind of bond's median. The formation energy is from the elements' crystals and molecules, whose runs had their own cutoff and k-meshes, with no correction. The electrons' responses are plain r²SCAN's. The spectrum is of independent electrons on a finer mesh, with the empty bands raised by HSE06's shift. Tauc's line is fitted where α is 30,000 to 200,000 per cm, and no gap is given where it ends well below the cells' lowest transitions. The index is at 633 nm, from ε∞ in a finite field, with that spectrum's dispersion.", "check_against_measurements": {"summary": "Against measurements on dense films and bulk glasses of oxides and oxynitrides, this method's mean error, and its root-mean-square error in a change, were: density 1% low and 5% (45 cases); Young's modulus 18% low and 21% (29 cases); index 1% high and 3% (34 cases); dielectric constant κ 3% low and 37% (76 cases); Tauc gap 13% low and 23% (31 cases, and 1 with no value). Over amorphous materials of all sorts, they were 1% high and 2% for 50 bond lengths, and 1% high and 13% for 53 coordination numbers. No formation energy or thermal conductivity was compared.", "properties": {"density": {"bar": "met", "least_change_taken_as_resolved": "12%"}, "Young's modulus": {"bar": "missed, with an error in a change of 21% (23% among films), against a bar of 11% and 64% for predicting no change", "least_change_taken_as_resolved": "26%"}, "refractive index": {"bar": "missed, with an error in a change of 4.1% among films, against a bar of 3.5% and 19% for predicting no change", "least_change_taken_as_resolved": "7%"}, "dielectric constant κ": {"bar": "missed, with an error in a change of 37% (45% among films), against a bar of 15% and 90% for predicting no change", "least_change_taken_as_resolved": "45%"}, "Tauc gap": {"bar": "missed, with an error in a change of 23%, against a bar of 9% and 39% for predicting no change", "least_change_taken_as_resolved": "26%"}, "mean bond length": {"bar": "missed, with an error in a change of 2.7% among films, against a bar of 2% and 22% for predicting no change", "least_change_taken_as_resolved": "4%"}, "mean coordination number": {"bar": "missed, with an error in a change of 13% (15% among films), against a bar of 10% and 69% for predicting no change", "least_change_taken_as_resolved": "17%"}}}, "atoms_in_the_cell": {"Ba": 6, "O": 69, "P": 10, "Si": 19}, "density_g_per_cm3": 2.889, "youngs_modulus_gpa": 46.101, "mean_coordination": 4.571, "mean_bond_length_angstrom": 1.916, "formation_energy_ev_per_atom": -2.87, "bulk_modulus_gpa": 28.137, "shear_modulus_gpa": 18.787, "failures": [], "structure_from_the_learned_potential": {"cubic_cell_side_angstrom": 11.652, "positions_angstrom": {"Ba": [[10.723, 5.498, 8.398], [5.901, 9.778, 5.633], [6.626, 2.237, 7.728], [8.752, 2.908, 11.416], [4.597, 4.734, 5.223], [4.12, 7.674, 8.972]], "O": [[10.166, 10.325, 5.931], [0.904, 4.208, 1.443], [9.566, 3.27, 7.693], [8.33, 5.377, 1.389], [8.525, 8.04, 9.219], [4.747, 2.065, 2.445], [3.894, 3.738, 0.801], [8.348, 3.734, 3.447], [7.988, 7.857, 0.387], [1.588, 6.824, 5.677], [1.379, 4.732, 7.116], [4.076, 2.422, 10.376], [4.433, 9.514, 10.794], [6.668, 6.355, 8.901], [1.64, 9.666, 10.791], [8.014, 1.182, 9.683], [8.283, 10.209, 1.554], [9.619, 10.32, 8.505], [6.91, 0.341, 0.297], [10.105, 0.869, 7.233], [5.254, 4.494, 2.736], [11.26, 9.89, 3.577], [0.798, 11.21, 1.044], [7.747, 11.287, 6.776], [8.988, 2.223, 5.466], [1.161, 9.892, 5.703], [6.464, 0.019, 2.926], [4.327, 2.35, 6.47], [10.319, 0.837, 0.494], [10.068, 8.296, 1.857], [10.45, 5.03, 2.756], [7.076, 4.087, 5.877], [4.179, 4.982, 10.177], [0.073, 2.761, 3.476], [8.648, 5.422, 10.193], [3.124, 9.834, 1.314], [2.086, 3.864, 10.79], [6.37, 3.134, 0.85], [4.163, 0.128, 0.254], [0.265, 0.129, 10.302], [4.406, 0.557, 4.54], [6.686, 3.945, 9.693], [8.556, 6.642, 7.188], [6.39, 6.949, 2.189], [1.505, 6.997, 8.252], [6.437, 5.91, 11.31], [5.511, 0.402, 9.681], [10.869, 5.848, 5.556], [5.586, 9.954, 1.317], [0.916, 8.637, 1.6], [8.26, 6.393, 3.776], [11.11, 3.833, 10.819], [9.721, 9.473, 11.071], [1.099, 5.138, 3.935], [7.364, 8.75, 3.693], [5.907, 6.96, 4.659], [1.325, 10.348, 8.23], [0.982, 1.869, 0.297], [7.416, 10.241, 10.062], [6.613, 8.362, 7.591], [2.808, 0.222, 9.707], [2.727, 0.162, 6.551], [3.541, 9.361, 6.994], [6.601, 2.049, 4.407], [0.098, 0.449, 4.711], [0.132, 7.371, 3.746], [3.529, 6.118, 7.047], [2.179, 2.104, 4.914], [11.404, 2.623, 6.07]], "P": [[0.415, 6.271, 4.822], [5.208, 3.421, 1.716], [3.625, 3.842, 10.899], [7.642, 7.383, 8.071], [6.951, 7.315, 3.651], [7.165, 5.316, 10.006], [4.353, 10.217, 0.432], [2.016, 6.082, 7.158], [9.998, 2.299, 6.664], [0.072, 0.625, 0.133]], "Si": [[8.84, 9.569, 9.685], [2.266, 10.273, 6.854], [9.039, 8.984, 0.825], [5.548, 1.195, 3.571], [1.578, 9.8, 0.749], [7.035, 0.145, 10.314], [11.394, 8.552, 2.727], [7.284, 6.516, 0.903], [4.128, 0.804, 10.39], [0.578, 1.967, 4.795], [9.273, 11.076, 7.086], [1.52, 10.891, 9.698], [6.884, 10.969, 1.543], [8.856, 5.155, 2.907], [7.735, 3.145, 4.824], [11.493, 10.542, 5.042], [0.734, 3.503, 11.637], [0.201, 4.251, 2.88], [3.422, 1.332, 5.692]]}}, "structure_relaxed_by_dft": {"cubic_cell_side_angstrom": 11.678, "positions_angstrom": {"Ba": [[10.737, 5.537, 8.419], [5.905, 9.81, 5.672], [6.641, 2.252, 7.75], [8.785, 2.907, 11.434], [4.61, 4.738, 5.217], [4.138, 7.674, 8.979]], "O": [[10.196, 10.366, 5.964], [0.89, 4.212, 1.45], [9.61, 3.296, 7.713], [8.342, 5.385, 1.409], [8.551, 8.068, 9.221], [4.772, 2.089, 2.464], [3.942, 3.736, 0.792], [8.36, 3.75, 3.48], [8.004, 7.857, 0.376], [1.602, 6.829, 5.677], [1.37, 4.751, 7.127], [4.071, 2.422, 10.394], [4.442, 9.518, 10.819], [6.684, 6.395, 8.972], [1.633, 9.693, 10.806], [8.033, 1.192, 9.699], [8.282, 10.212, 1.554], [9.642, 10.357, 8.532], [6.92, 0.331, 0.283], [10.119, 0.892, 7.266], [5.313, 4.505, 2.721], [11.265, 9.9, 3.597], [0.81, 11.251, 1.025], [7.766, 11.325, 6.803], [9.005, 2.242, 5.503], [1.165, 9.918, 5.707], [6.474, 0.027, 2.918], [4.345, 2.353, 6.477], [10.355, 0.848, 0.478], [10.079, 8.308, 1.866], [10.464, 5.039, 2.78], [7.073, 4.088, 5.9], [4.196, 4.98, 10.194], [0.071, 2.767, 3.489], [8.657, 5.432, 10.233], [3.128, 9.859, 1.298], [2.109, 3.885, 10.845], [6.404, 3.111, 0.851], [4.176, 0.118, 0.236], [0.274, 0.139, 10.316], [4.417, 0.563, 4.547], [6.701, 3.966, 9.705], [8.539, 6.622, 7.226], [6.412, 6.979, 2.206], [1.521, 7.017, 8.246], [6.448, 5.901, 11.358], [5.526, 0.398, 9.69], [10.897, 5.895, 5.565], [5.586, 9.982, 1.313], [0.901, 8.677, 1.603], [8.273, 6.418, 3.787], [11.145, 3.846, 10.831], [9.733, 9.486, 11.096], [1.087, 5.15, 3.946], [7.362, 8.768, 3.729], [5.92, 6.957, 4.675], [1.324, 10.377, 8.236], [0.989, 1.879, 0.282], [7.431, 10.268, 10.072], [6.623, 8.363, 7.614], [2.823, 0.209, 9.713], [2.745, 0.153, 6.562], [3.542, 9.369, 7.009], [6.632, 2.04, 4.422], [0.092, 0.448, 4.719], [0.151, 7.384, 3.741], [3.536, 6.104, 7.055], [2.179, 2.098, 4.931], [11.425, 2.621, 6.082]], "P": [[0.419, 6.295, 4.826], [5.248, 3.424, 1.713], [3.645, 3.843, 10.923], [7.651, 7.393, 8.104], [6.96, 7.334, 3.673], [7.177, 5.328, 10.049], [4.36, 10.235, 0.42], [2.023, 6.092, 7.16], [10.024, 2.314, 6.69], [0.081, 0.637, 0.118]], "Si": [[8.86, 9.596, 9.705], [2.269, 10.292, 6.862], [9.05, 8.99, 0.825], [5.567, 1.199, 3.583], [1.575, 9.829, 0.743], [7.053, 0.149, 10.327], [11.408, 8.57, 2.736], [7.295, 6.525, 0.918], [4.139, 0.802, 10.4], [0.575, 1.965, 4.806], [9.299, 11.117, 7.114], [1.521, 10.918, 9.707], [6.892, 10.992, 1.539], [8.868, 5.169, 2.931], [7.75, 3.148, 4.851], [11.514, 10.566, 5.054], [0.741, 3.515, 11.66], [0.191, 4.258, 2.89], [3.431, 1.33, 5.705]]}}, "run_times": ["melt and quench on the learned potential PET-MAD-S 1.6 (with VASP's single points, to correct its pressure), 6 runs (99 to 104 atoms): 3,938 to 4,730 s each on 4 vCPUs (Intel Xeon).", "r²SCAN+rVV10 relaxation in VASP, 6 runs (99 to 104 atoms): 320 to 823 s each on 16 vCPUs (AMD EPYC, Intel Xeon).", "r²SCAN response to a field in VASP, 4 runs (99 to 104 atoms): 943 to 2,120 s each on 16 vCPUs (AMD EPYC, Intel Xeon).", "r²SCAN+rVV10 force constants in VASP, 4 runs (99 to 104 atoms): 513 to 1,246 s each on 16 vCPUs (AMD EPYC, Intel Xeon).", "r²SCAN+rVV10 elastic constants in VASP, 6 runs (99 to 104 atoms): 764 to 2,545 s each on 16 vCPUs (AMD EPYC, Intel Xeon).", "HSE06 levels in VASP, 4 runs (99 to 104 atoms): 172 to 227 s each on 16 vCPUs (AMD EPYC, Intel Xeon).", "r²SCAN optical spectrum in VASP, 4 runs (99 to 104 atoms): 457 to 708 s each on 16 vCPUs (AMD EPYC, Intel Xeon).", "r²SCAN response to a field in VASP (again, by damped steps, as the Born charges had missed their sum rule), 3 runs (99 to 104 atoms): 1,161 to 2,563 s each on 16 vCPUs (AMD EPYC, Intel Xeon)."]}